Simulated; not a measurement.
{"formula": "Nb6CP2", "space_group": "P2_1/c", "property": "plasma frequency and Fermi velocity", "method": {"name": "r²SCAN", "program": "The DFT code and BoltzTraP2 26.3.1", "known_error": "In our tests on 28 metals, its plasma frequencies missed the measured ones by 13% in the median and were mostly too high, most of all in the magnets Fe and FeSn, at 1.7 and 2.6 times the measured."}, "notes": ["BoltzTraP2 interpolated the bands from 4246 irreducible k-points. The sums over the Fermi surface are at 300 K, without spin–orbit coupling. The plasma frequency is Drude's, unscreened. All electrons are taken to have one mean free path λ, which isn't calculated. Correlations that make electrons heavier are left out."], "structure": {"cell": {"a": 5.487, "b": 6.336, "c": 9.614, "beta": 124.07}, "sites": [["Nb", "4e", 0.1175, 0.0245, 0.2572], ["Nb", "4e", 0.2087, 0.6895, 0.0562], ["Nb", "4e", 0.3916, 0.1745, 0.0531], ["C", "2a", 0, 0, 0], ["P", "4e", 0.3136, 0.1173, 0.7511]], "relaxed_in": "r²SCAN", "starting_structure": "a calculated one from the Alexandria database"}, "values": {"plasma_frequency_eV": 2.6, "rms_fermi_velocity_1e5_m_per_s": 2.77, "resistivity_times_mean_free_path_1e-16_ohm_m2": 22.0, "lowest_plasma_frequency_eV": 2.22, "highest_plasma_frequency_eV": 2.88, "resistivity_times_mean_free_path_along_best_axis_1e-16_ohm_m2": 18.4, "resistivity_times_mean_free_path_along_worst_axis_1e-16_ohm_m2": 28.2}, "ground_state": {"method": "r²SCAN", "program": "dft", "energy_above_hull_meV_per_atom": 80, "magnetic_order": "none"}, "notes_on_the_results": {"notes": ["The plasma frequency is 2.88 eV at 7° from the normal to the ab plane, 2.65 along b and 2.22 at 7° from a, with a root mean square of 2.60. On their own k-mesh, these sums have 0.52 states per eV and atom at the Fermi level.", "The resistivity times λ is 18.4 × 10⁻¹⁶ Ω m² at 8° from the normal to the ab plane, 21.4 along b and 28.2 at 8° from a, with a harmonic mean of 22.0."]}, "run_times": {"this_property": ["r²SCAN single point with band energies, 13 runs (18 atoms, 144 k-points): from 8 s (bands at 90 k-points) to 1.8 min (bands at 1,061 k-points) on 16 vCPUs, summing to 9.3 min.", "BoltzTraP2, band interpolation and Boltzmann transport, 4 runs (18 atoms, 10 bands): from 4 s (90 irreducible k-points) to 11 s (1,538 irreducible k-points) on 4 vCPUs (AMD EPYC), summing to 23 s.", "BoltzTraP2, band interpolation and Boltzmann transport (18 atoms, 10 bands, 4,246 irreducible k-points): 57 s on 32 vCPUs (AMD EPYC).", "Together these used 3.0 vCPU-hours."]}}